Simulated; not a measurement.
{"property": "formation energy and charge levels of a defect in a 2D semiconductor or insulator", "host": "monolayer h-BN (honeycomb)", "formula": "BN", "defect": "an adatom of S", "symbol": "S_ad", "series": ["Adatoms on monolayer h-BN, with what is put in changing", "Monolayers with S as an adatom, with the host changing"], "method": "Plane-wave PAW DFT in our DFT code, on a free-standing monolayer that repeats only in its plane, with no symmetry and no vibrations. r²SCAN+rVV10 made 74 rough relaxations in a cell of 50 sites at one k-point, from different sites, remade bonds, random moves and net spins, and from the lowest neutral shapes among 120 relaxations in the learned potential PET-MAD and in another. r²SCAN+rVV10 relaxed the lowest few at each charge in the main cell of 162 sites at Γ, and HSE06, which has no dispersion here, relaxed the lowest few of those, and each charge's shape at the next. r²SCAN+rVV10 also tried HSE06's lowest. rev-vdW-DF2 relaxed only r²SCAN+rVV10's lowest, or failing that HSE06's. Each of these three functionals has its own lattice, which is held. Forces were brought under 0.025 eV/Å. The charges from −2 to +2 were tried. The screened hybrid is a single point on HSE06's structure. It is r²SCAN with a share of exact exchange that follows the sheet's calculated screening, from 18% at short range to 100% at long range. Spin–orbit coupling is only in the values that name it, which are single points with any moment along the normal. Each listed charge's lowest state in the main cell was tested by our DFT code's search for lower electronic states. A charged cell is corrected to a lone defect by our own form of the dielectric-slab correction (after Komsa and others, Phys. Rev. X 4, 031044), with r²SCAN+rVV10's static polarisabilities and the far atoms' potentials.", "lab_check_and_known_error": "This kind missed its lab check for levels, sites and ionisation energies, and passed it for the type of doping. The levels were measured by tunnelling in Mo and W dichalcogenides on substrates, while these sheets are free, and are themselves uncertain by 0.1 to 0.35 eV. With spin–orbit shifts added, HSE06's one-electron levels missed 21 measured depths by 0.30 eV on average (14% of the gap, against a mark of 10%), mostly by being shallower, and ordered 87% of clearly different pairs rightly. Its charge transition levels missed 12 by 0.29 eV (15%), the screened hybrid's by 0.27 (14%), and both ordered only 55% rightly. HSE06 had the measured type of doping in 24 of 26 cases, and the site, shape or spin in 10 of 14, some of them measured on thicker crystals, and two hosts' ionisation energies missed by 3% on average. Before doubtful measurements were set aside those were 25 of 29, 10 of 15 and, for three hosts, 6%. No formation energy was checked against a measurement. In r²SCAN+rVV10, and mostly in Mo and W dichalcogenides, a cell about twice as large moved formation energies and levels by 0.02 eV on average (under 1% of the mean energy or gap), though a shallow carrier's can move by 0.2. In that functional VASP repeated 49 formation energies to 0.02 eV on average (0.7% of their mean size), and 99 levels to under 0.01 eV (0.3% of the gap). In 59 cases from across this kind, a search with three times the starts found an HSE06 state that was over 0.1 eV lower (4% of a typical gap) at 10 of 195 charges, by up to 0.85 eV, though at none in a Mo or W dichalcogenide.", "definitions": "A defect counts as named while its guests stay near their sites and no other atom leaves its own by most of a bond. Other defects of the same atoms, such as swaps, weren't searched in full. Charge transition levels are thermodynamic, between the lowest shapes and spins found at each charge, and include the weakly screened energy of charging a sheet in vacuum. Of the band gaps, only the screened hybrid's and G₀W₀'s have that energy too, so a level just beyond another method's edge (a negative depth) can be inside a free sheet's gap. The screened hybrid's depths can be a few tenths of an eV too large, as its gap is mostly wider than G₀W₀'s and lacks spin–orbit coupling. A substrate or a dielectric would narrow the gap, and make donors and acceptors shallower. A carrier spreads over the cell if its mean weight on the outer half of the atoms is over 60% of that on all. A charge that is only such a carrier isn't counted, and a method that doesn't hold a charge has no value for its levels. A defect that is positive at mid-gap acts as a donor, and one that is negative as an acceptor, while a neutral one may still be a deep trap. There two charges are given where a level lies within 0.1 eV, and a neutral defect's spread carrier counts as given up. The screening length is 2π times the in-plane polarisability. One-electron levels are Kohn–Sham eigenvalues above that method's valence band, aligned by the far atoms with no charge correction. They're among the ten bands on either side of the last filled one, less those that spread over the cell. Without spin or spin–orbit coupling each holds two electrons. HSE06's solid reservoirs have r²SCAN+rVV10's cells, which are scaled to its own minimum unless they hold layers, chains or molecules. In a limit that is rich in one of the host's elements, the monolayer sets the other's, and no further compound is considered. A method in which the monolayer is unstable against its elements has no such limits. Heights count from the bent sheet, and nearest atoms are in Å from the defect's middle, with z along the normal. Moments are Hirshfeld's. A small v is a vacancy.", "notes": ["The bottom of this sheet's conduction band is a weakly bound state near the vacuum level, so depths from it are less sure.", "At the charge +2, HSE06 didn't hold a further hole at the defect.", "In HSE06 the level to the charge -2 lies well inside the conduction band, and isn't listed."], "host_values": {"lattice_constants_Å": {"HSE06": [2.495], "r²SCAN+rVV10": [2.499], "rev-vdW-DF2": [2.509]}, "bonds_in_HSE06_Å": {"B–N": [1.44]}, "band_gap_eV": {"HSE06": 5.67, "screened hybrid": 7.72, "r²SCAN+rVV10": 5.21, "rev-vdW-DF2": 4.36, "r²SCAN+rVV10 with spin–orbit coupling": 5.21, "G₀W₀ from r²SCAN, on HSE06's structure": 7.34}, "valence_band_from_the_vacuum_eV": {"HSE06": -6.57, "screened hybrid": -7.85, "r²SCAN+rVV10": -6.04, "rev-vdW-DF2": -5.97, "r²SCAN+rVV10 with spin–orbit coupling": -6.04}, "static_screening_length_in_r²SCAN+rVV10_Å": 8.6, "formation_energy_eV_per_formula_unit": {"HSE06": -2.67, "r²SCAN+rVV10": -2.69, "rev-vdW-DF2": -2.55}}, "formation_energy_when_neutral_eV": {"from α-S": {"HSE06": 2.26, "r²SCAN+rVV10": 2.3, "rev-vdW-DF2": 2.19}}, "energy_released_as_the_free_neutral_atom_joins_the_sheet_eV": {"HSE06": 0.56, "r²SCAN+rVV10": 0.77, "rev-vdW-DF2": 0.96}, "charge_with_the_Fermi_level_at_mid_gap": {"HSE06": "0", "screened hybrid": "0", "r²SCAN+rVV10": "0", "rev-vdW-DF2": "0"}, "charges_stable_within_the_gap": {"HSE06": [0, -1], "screened hybrid": [1, 0, -1]}, "charge_transition_levels": [{"transition": "(+1/0)", "from_the_vacuum_eV": {"HSE06": -6.76, "screened hybrid": -6.82}, "above_the_valence_band_eV": {"HSE06": -0.19, "screened hybrid": 1.03}, "below_the_conduction_band_eV": {"HSE06": 5.86, "screened hybrid": 6.69}}, {"transition": "(0/-1)", "from_the_vacuum_eV": {"HSE06": -2.9, "screened hybrid": -3.03, "r²SCAN+rVV10": -2.98, "rev-vdW-DF2": -3.06, "r²SCAN+rVV10 with spin–orbit coupling": -2.98}, "above_the_valence_band_eV": {"HSE06": 3.67, "screened hybrid": 4.82, "r²SCAN+rVV10": 3.06, "rev-vdW-DF2": 2.92, "r²SCAN+rVV10 with spin–orbit coupling": 3.06}, "below_the_conduction_band_eV": {"HSE06": 2.0, "screened hybrid": 2.9, "r²SCAN+rVV10": 2.15, "rev-vdW-DF2": 1.45, "r²SCAN+rVV10 with spin–orbit coupling": 2.15}}], "agreement_of_the_methods": "HSE06, r²SCAN+rVV10 and rev-vdW-DF2 agree on the sign of the formation energy from the elements, and span 0.11 eV, or 5% of the largest. HSE06, screened hybrid, r²SCAN+rVV10 and rev-vdW-DF2 agree on its charge at mid-gap. From the vacuum, the 2 functionals' (+1/0) levels span 0.06 eV, or 1% of HSE06's gap. From the vacuum, the 4 functionals' (0/-1) levels span 0.16 eV, or 3% of HSE06's gap.", "states": [{"charge": 1, "method": "HSE06", "net_spin_μB": 1, "structure": "One S lies 2.07 Å from the sheet's middle plane, in line with a site of N along the normal, with 1 N at 1.78 Å. The sheet bends by 0.3 Å across the cell.", "largest_moments_μB": ["S 0.81"], "Bader_charges_e": ["S +0.37"], "one_electron_levels_in_the_gap_eV": {"HSE06": ["3.42: up, empty, 52% on S, 25% on N, 23% on B", "5.12: up, empty, 63% on B, 26% on N, 11% on S", "5.34: up, empty, 68% on B, 25% on N, 7% on S", "5.41: up, empty, 70% on B, 24% on N, 6% on S", "5.62: up, empty, 44% on B, 43% on N, 12% on S", "0.26: down, empty, 78% on S, 15% on N, 7% on B", "3.70: down, empty, 48% on S, 28% on B, 24% on N", "5.18: down, empty, 60% on B, 27% on N, 13% on S", "5.42 (×2): down, empty, 70% on B, 24% on N, 6% on S", "5.66: down, empty, 45% on B, 44% on N, 11% on S"]}, "charge_correction_eV": 0.91, "nearest_atoms": ["S 0.00 0.00 2.39", "N 0.04 -0.03 0.60", "B -1.27 0.74 0.32", "B 1.35 0.74 0.32", "B 0.03 -1.54 0.31"]}, {"charge": 0, "method": "HSE06", "net_spin_μB": 0, "structure": "One S lies 2.02 Å from the sheet's middle plane, in line with a site of N along the normal, with 1 N at 1.87 Å. The sheet bends by 0.3 Å across the cell.", "Bader_charges_e": ["S -0.23"], "one_electron_levels_in_the_gap_eV": {"HSE06": ["0.71 (×2): filled, 75% on S, 17% on N, 8% on B", "5.19: empty, 54% on S, 24% on N, 22% on B"], "r²SCAN+rVV10 with spin–orbit coupling": ["0.69 (×2): filled", "0.73 (×2): filled", "4.16 (×2): empty"]}, "nearest_atoms": ["S 0.00 0.00 2.33", "N 0.00 0.00 0.46", "B 0.00 -1.49 0.36", "B 1.29 0.74 0.36", "B -1.29 0.74 0.36"], "next_states_found": [{"higher_by_eV": {"HSE06": 0.53}, "net_spin_μB": 2, "structure": "One S lies 3.25 Å from the sheet's middle plane, in line with a site of N along the normal, with 1 N at 3.23 Å and 3 B at 3.53 and 3.56 (×2) Å. No covalent bond's length joins the S to the sheet."}]}, {"charge": -1, "method": "HSE06", "net_spin_μB": 1, "structure": "One S lies 2.41 Å from the sheet's middle plane, in line with a site of B along the normal, with 1 B at 2.02 Å. The sheet bends by 0.4 Å across the cell.", "largest_moments_μB": ["S 0.89"], "Bader_charges_e": ["S -0.70"], "one_electron_levels_in_the_gap_eV": {"HSE06": ["0.23: up, filled, 72% on N, 17% on S, 11% on B", "0.44: up, filled, 82% on N, 15% on B", "1.01: up, filled, 58% on S, 32% on N, 10% on B", "1.49: up, filled, 45% on N, 39% on S, 16% on B", "1.87: up, filled, 85% on S, 9% on N, 6% on B", "0.44 (×2): down, filled, 82% on N, 15% on B", "1.67: down, filled, 42% on S, 41% on N, 17% on B", "2.20: down, filled, 86% on S, 8% on N, 6% on B", "4.24: down, empty, 85% on S, 8% on N, 7% on B"], "r²SCAN+rVV10 with spin–orbit coupling": ["0.23: filled", "0.43: filled", "0.47 (×2): filled", "1.01: filled", "1.45: filled", "1.62: filled", "1.88: filled", "2.19: filled", "3.34: empty"]}, "charge_correction_eV": 0.98, "nearest_atoms": ["S 0.00 0.00 2.81", "B 0.00 -0.22 0.80", "N 0.00 1.24 0.38", "N 1.26 -0.96 0.38", "N -1.26 -0.96 0.38"]}], "run_times": ["r²SCAN+rVV10 single point in our DFT code (50 atoms): 9 s on 4 vCPUs (AMD EPYC).", "r²SCAN+rVV10 rough relaxations of the search, up to eight in turn, in our DFT code, 16 runs (51 atoms): 35 to 766 s each on 4 vCPUs (AMD EPYC, Intel Xeon).", "relaxations with a learned potential, and not DFT (51 atoms): 10 s on one shared H100.", "relaxations with the learned potential PET-MAD, and not DFT (51 atoms): 117 s on 16 vCPUs (AMD EPYC).", "r²SCAN+rVV10 single point in our DFT code, 4 runs (162 to 163 atoms): 25 to 87 s each on 16 vCPUs (AMD EPYC).", "r²SCAN+rVV10 relaxation in our DFT code, 7 runs (163 atoms): 141 to 244 s each on 16 vCPUs (AMD EPYC, Intel Xeon).", "HSE06 single point in our DFT code (162 atoms): 16 s on one H200.", "HSE06 relaxation in our DFT code, 7 runs (163 atoms): 15 to 81 s each on one H200.", "HSE06 search for a lower electronic state in our DFT code, 4 runs (163 atoms): 29 to 206 s each on one H200.", "screened hybrid single point in our DFT code (162 atoms): 33 s on one H200.", "screened hybrid single point with a search for a lower electronic state in our DFT code, 4 runs (163 atoms): 36 to 140 s each on one H200.", "rev-vdW-DF2 single point in our DFT code (162 atoms): 27 s on 16 vCPUs (AMD EPYC).", "rev-vdW-DF2 relaxation with a search for a lower electronic state in our DFT code, 4 runs (163 atoms): 88 to 692 s each on 16 vCPUs (AMD EPYC, Intel Xeon).", "r²SCAN+rVV10 search for a lower electronic state in our DFT code, 2 runs (163 atoms): 80 to 260 s each on 16 vCPUs (AMD EPYC, Intel Xeon).", "r²SCAN+rVV10 spin–orbit single point in our DFT code (162 atoms): 14 s on one H200.", "r²SCAN+rVV10 spin–orbit single point with a search for a lower electronic state in our DFT code, 2 runs (163 atoms): 9 to 30 s each on one H200."]}